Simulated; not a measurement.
{"formula": "GaN", "crystal": "GaN", "space_group": "P6_3mc", "property": "how much a point defect lowers the lattice thermal conductivity", "of": {"defect": "Fe on Ga's site", "site": "2b (0.3333, 0.6667, 0)", "charge": 1, "unpaired_electrons": 4, "guest's_distance_from_that_site_in_r²SCAN_Å": 0.01, "masses_amu": {"Fe": 55.8, "Ga": 69.7}, "1e20_per_cm3_as_percent_of_the_atoms": 0.11}, "series": ["Defects on Ga's site in GaN, at a charge of +1, as scatterers of heat", "Fe on Ga's site in GaN, at each charge, as a scatterer of heat", "Fe on Ga's site in different crystals, at a charge of +1, as a scatterer of heat"], "method": {"programs": "VASP 6.6.1 for the forces, phono3py 4.13 for three-phonon scattering and the Boltzmann equation, FourPhonon 1.3 for four-phonon scattering, and our own scripts for the sum over the three lowest branches, isotope scattering (by Tamura's formula), relaxations, force constants and T-matrix", "steps": ["The defect's spin and starting structure were taken from a separate search of ours in VASP, among several structures. By that search's energies in r²SCAN, set against HSE06's band edges, this is its stable charge for Fermi levels from 0.15 to 0.54 eV above the valence-band top, in a gap of 3.21 eV.", "It was relaxed in r²SCAN in supercells of 72 and 192 sites, and from r²SCAN's structure in HSE06 and in PBEsol in 72, each at that method's own lattice constants, in a uniform background charge, with its spin held. Since one k-point can distort a defect in the small supercell, r²SCAN relaxed it there with 3 symmetric ones, and the force that one alone then leaves was taken out of the other two methods' relaxations. Its distances and stretching constants are given for the large supercell in r²SCAN, and for the small one in the other two. ", "In each of those, force constants were calculated for the guest and its first neighbours, and for any far-moved or spin-bearing atoms and their neighbours, by moves of ±0.02 Å, with symmetry used for equivalent atoms. In r²SCAN's small supercell that was done for the nearest 18 atoms, out to about the second neighbours, and every method takes the outer ones' part from there. HSE06 and PBEsol take the change from the small supercell to the large one from r²SCAN. Further out, to about 9 Å, the change in the force constants comes from the defect's strain and the pure crystal's third-order constants.", "Each phonon's rate of scattering is the T-matrix's, which holds to all orders for one defect in an endless crystal (after Mingo and others, 2010). It's averaged over the defect's orientations, multiplied by the concentration, and added to the phonon's other rates. A rate that is given for a frequency is a weighted mean over the phonons within about 12% of it, each scaled to it as the fourth power (or within about 20% and as the square, for the pure crystal's). So near a sharp resonance it can be far from the rate at that very frequency. Mass and bonds interfere, so their separate parts don't add up to the whole. A resonance here is a frequency at which one scattering channel's phase shift rises through an odd multiple of π/2, where that channel scatters as strongly as it can. It may be sharp or very broad, and is counted only if the shift goes on by at least 0.1π before it falls back. The shifts are found with the crystal's spectrum smoothed over about 0.2% of its highest frequency, so a resonance that needs a sharper feature of that spectrum, such as a flat band's edge, isn't counted. In 200 tests on coarser grids of frequencies and wavevectors, 96% gave the same result within 3%. In the others the lowest resonance moved by up to 60%, or was found on only one grid.", "The pure crystal was relaxed in each method, at 0 K and with no thermal expansion. HSE06's was relaxed in r²SCAN with the hybrid's change in the forces and stress added, as found in a supercell of 72 atoms.", "Its harmonic force constants come from moving each atom by ±0.02 Å, in r²SCAN in a supercell of 192 atoms. HSE06's and PBEsol's are those, plus the method's own difference from r²SCAN in 72 atoms. Each supercell has one k-point, away from Γ, and a cutoff of 420 eV. The dipoles' long-range part has VASP's Born charges in PBEsol, and the electronic permittivity in r²SCAN from our DFT code. It's multiplied by 1.05 in HSE06 and 0.91 in PBEsol, as fitted to their distant force constants.", "Its third- and fourth-order constants were fitted to the forces in small, randomly shaken supercells, in r²SCAN and in PBEsol. HSE06 has no fit of its own. It takes r²SCAN's, with the third order multiplied by 0.99, the ratio of the two methods' cubic forces in one shaken supercell.", "The conductivity is the lattice's alone, with three-phonon, four-phonon and natural isotope scattering, and is a mean over directions unless one is named. Relaxation times were summed over a mesh of 10,935 wavevectors, except in the three lowest branches, which our own script summed over 6,000 distinct ones that crowd towards Γ. There the three- and four-phonon rates are interpolated, with the three-phonon ones near Γ calculated on meshes two and four times as fine. For longer waves than were calculated, both are taken to fall as the square of the frequency. What the full solution of the Boltzmann equation adds to the relaxation times' result was taken from a mesh of 2,025 wavevectors, and the tunnelling between branches was added."], "known_error": "This method missed our pass mark against measurements at 300 K. For 11 impurities that give few free carriers, r²SCAN's added thermal resistivity is typically off by a factor of 1.6, either way, where the mark was 1.5. The worst three are off by 2.5 to 3, and the conductivity itself typically by 22%. Of 21 pairs of their samples that differ clearly, 15 are in the right order. A twelfth impurity gave no result. It's much worse for dopants that give free carriers. For five in Si, 3C-SiC and GaN, the measured added resistivity is typically four times r²SCAN's, and can be far more, probably because the carriers' own scattering is left out. So these values aren't those of a crystal with that many free carriers. The change in the force constants is cut off beyond the nearest atoms, in every method alike. Against r²SCAN's own forces for a frozen sound wave, on ten dopants, that put the bonds' part of the scattering off by about 10% in the middle of the acoustic band, and by a typical factor of 1.5 (2.7 at worst) at the lowest frequencies tested, either way. Against published calculations of 12 defects, r²SCAN's added resistivity is within 40% for nine. For three shallow dopants it's about two to four times smaller than theirs, which we haven't explained."}, "results": {"r²SCAN": {"mean_conductivity_at_300_K_without_free_carriers_W_per_m_K": {"pure": 236, "1e17 per cm³": 236, "1e18 per cm³": 234, "1e19 per cm³": 215, "1e20 per cm³": 131, "1e21 per cm³": 42.9}, "defects_per_cm3_that_lower_it_by": {"a tenth": 1.1e+19, "half": 1.3e+20}, "with_1e20_defects_per_cm3": {"fall_at_300_K_percent": 44, "added_thermal_resistivity_at_300_K_m_K_per_kW": 3.4, "conductivity_at_300_K_with_part_of_the_scattering_W_per_m_K": {"the change of mass alone": 217, "the change of the bonds alone": 133}, "other_conductivities_W_per_m_K": {"across c, at 300 K": {"pure": 234, "with_defects": 130}, "along c, at 300 K": {"pure": 241, "with_defects": 134}, "at 200 K": {"pure": 388, "with_defects": 183}, "at 400 K": {"pure": 169, "with_defects": 104}, "at 600 K": {"pure": 106, "with_defects": 74.0}, "with boundaries that limit free paths to 20 nm, at 300 K": {"pure": 21.3, "with_defects": 17.9}, "with boundaries that limit free paths to 100 nm, at 300 K": {"pure": 61.5, "with_defects": 42.0}, "with boundaries that limit free paths to 1000 nm, at 300 K": {"pure": 147, "with_defects": 80.4}}, "below_which_half_of_the_heat_is_carried_by_relaxation_times_at_300_K": {"frequency_THz": {"pure": 3.5}, "free_path_nm": {"pure": 350}}, "mean_scattering_rates_of_phonons_at_300_K_per_ns": {"1 THz": {"by_the_defects": 0.17, "by_their_mass_alone": 0.0018, "by_their_bonds_alone": 0.17, "in_the_pure_crystal": 1.3}, "1.5 THz": {"by_the_defects": 0.88, "by_their_mass_alone": 0.0092, "by_their_bonds_alone": 0.87, "in_the_pure_crystal": 2.2}, "2 THz": {"by_the_defects": 2.8, "by_their_mass_alone": 0.03, "by_their_bonds_alone": 2.8, "in_the_pure_crystal": 3.9}, "3 THz": {"by_the_defects": 13, "by_their_mass_alone": 0.18, "by_their_bonds_alone": 13, "in_the_pure_crystal": 12}, "4 THz": {"by_the_defects": 24, "by_their_mass_alone": 0.87, "by_their_bonds_alone": 24, "in_the_pure_crystal": 30}, "6 THz": {"by_the_defects": 37, "by_their_mass_alone": 6.2, "by_their_bonds_alone": 33, "in_the_pure_crystal": 27}}}, "lowest_resonance": "none up to 8 THz, below which over 90% of the pure crystal's heat is carried", "the_guest's_neighbours": [{"to": "3 N", "distance_Å": 1.93, "stretching_constant_eV_per_Å2": 8.3}, {"to": "1 N", "distance_Å": 1.94, "stretching_constant_eV_per_Å2": 8.2}], "Ga's_neighbours_in_the_pure_crystal": [{"to": "4 N", "distance_Å": 1.95, "stretching_constant_eV_per_Å2": 8.2}], "principal_stiffnesses_against_moving_that_atom_alone_eV_per_Å2": {"Fe": [15.9, 20.4, 20.5], "Ga in the pure crystal": [18.7, 19.2, 19.2]}}, "HSE06": {"mean_conductivity_at_300_K_without_free_carriers_W_per_m_K": {"pure": 234, "1e17 per cm³": 234, "1e18 per cm³": 233, "1e19 per cm³": 219, "1e20 per cm³": 149, "1e21 per cm³": 56.9}, "defects_per_cm3_that_lower_it_by": {"a tenth": 1.6e+19, "half": 2e+20}, "with_1e20_defects_per_cm3": {"fall_at_300_K_percent": 36, "added_thermal_resistivity_at_300_K_m_K_per_kW": 2.4, "conductivity_at_300_K_with_part_of_the_scattering_W_per_m_K": {"the change of mass alone": 217, "the change of the bonds alone": 152}, "other_conductivities_W_per_m_K": {"across c, at 300 K": {"pure": 235, "with_defects": 148}, "along c, at 300 K": {"pure": 234, "with_defects": 152}, "at 200 K": {"pure": 390, "with_defects": 220}, "at 400 K": {"pure": 167, "with_defects": 114}, "at 600 K": {"pure": 104, "with_defects": 78.4}, "with boundaries that limit free paths to 20 nm, at 300 K": {"pure": 21.5, "with_defects": 18.3}, "with boundaries that limit free paths to 100 nm, at 300 K": {"pure": 60.9, "with_defects": 43.4}, "with boundaries that limit free paths to 1000 nm, at 300 K": {"pure": 144, "with_defects": 87.3}}, "below_which_half_of_the_heat_is_carried_by_relaxation_times_at_300_K": {"frequency_THz": {"pure": 3.4}, "free_path_nm": {"pure": 370}}, "mean_scattering_rates_of_phonons_at_300_K_per_ns": {"1 THz": {"by_the_defects": 0.085, "by_their_mass_alone": 0.0017, "by_their_bonds_alone": 0.083, "in_the_pure_crystal": 1.2}, "1.5 THz": {"by_the_defects": 0.43, "by_their_mass_alone": 0.0088, "by_their_bonds_alone": 0.42, "in_the_pure_crystal": 2.1}, "2 THz": {"by_the_defects": 1.3, "by_their_mass_alone": 0.029, "by_their_bonds_alone": 1.3, "in_the_pure_crystal": 3.9}, "3 THz": {"by_the_defects": 6.2, "by_their_mass_alone": 0.17, "by_their_bonds_alone": 5.9, "in_the_pure_crystal": 12}, "4 THz": {"by_the_defects": 16, "by_their_mass_alone": 0.78, "by_their_bonds_alone": 15, "in_the_pure_crystal": 30}, "6 THz": {"by_the_defects": 37, "by_their_mass_alone": 6.1, "by_their_bonds_alone": 31, "in_the_pure_crystal": 29}}}, "lowest_resonance": "none up to 8 THz, below which over 90% of the pure crystal's heat is carried", "the_guest's_neighbours": [{"to": "2 N", "distance_Å": 1.93, "stretching_constant_eV_per_Å2": 8.7}, {"to": "1 N", "distance_Å": 1.93, "stretching_constant_eV_per_Å2": 8.3}, {"to": "1 N", "distance_Å": 1.95, "stretching_constant_eV_per_Å2": 6.3}], "Ga's_neighbours_in_the_pure_crystal": [{"to": "3 N", "distance_Å": 1.94, "stretching_constant_eV_per_Å2": 8.1}, {"to": "1 N", "distance_Å": 1.95, "stretching_constant_eV_per_Å2": 7.6}], "principal_stiffnesses_against_moving_that_atom_alone_eV_per_Å2": {"Fe": [17.1, 18.9, 20.4], "Ga in the pure crystal": [18.4, 19.4, 19.4]}}, "PBEsol": {"mean_conductivity_at_300_K_without_free_carriers_W_per_m_K": {"pure": 221, "1e17 per cm³": 220, "1e18 per cm³": 218, "1e19 per cm³": 195, "1e20 per cm³": 108, "1e21 per cm³": 34.0}, "defects_per_cm3_that_lower_it_by": {"a tenth": 8.2e+18}, "with_1e20_defects_per_cm3": {"fall_at_300_K_percent": 51, "added_thermal_resistivity_at_300_K_m_K_per_kW": 4.7, "conductivity_at_300_K_with_part_of_the_scattering_W_per_m_K": {"the change of mass alone": 204, "the change of the bonds alone": 107}, "other_conductivities_W_per_m_K": {"across c, at 300 K": {"pure": 220, "with_defects": 110}, "along c, at 300 K": {"pure": 223, "with_defects": 104}, "at 200 K": {"pure": 367, "with_defects": 148}, "at 400 K": {"pure": 157, "with_defects": 86.8}, "at 600 K": {"pure": 97.0, "with_defects": 62.7}, "with boundaries that limit free paths to 20 nm, at 300 K": {"pure": 20.6, "with_defects": 16.5}, "with boundaries that limit free paths to 100 nm, at 300 K": {"pure": 58.6, "with_defects": 36.1}, "with boundaries that limit free paths to 1000 nm, at 300 K": {"pure": 138, "with_defects": 65.6}}, "below_which_half_of_the_heat_is_carried_by_relaxation_times_at_300_K": {"frequency_THz": {"pure": 3.4}, "free_path_nm": {"pure": 350}}, "mean_scattering_rates_of_phonons_at_300_K_per_ns": {"1 THz": {"by_their_mass_alone": 0.0019, "in_the_pure_crystal": 1.3}, "1.5 THz": {"by_their_mass_alone": 0.0099, "in_the_pure_crystal": 2.4}, "2 THz": {"by_their_mass_alone": 0.033, "in_the_pure_crystal": 4.1}, "3 THz": {"by_their_mass_alone": 0.2, "in_the_pure_crystal": 13}, "4 THz": {"by_their_mass_alone": 1.0, "in_the_pure_crystal": 33}, "6 THz": {"by_the_defects": 49, "by_their_mass_alone": 6.2, "by_their_bonds_alone": 45, "in_the_pure_crystal": 29}}}, "lowest_resonance": "none up to 7.8 THz, below which over 90% of the pure crystal's heat is carried", "the_guest's_neighbours": [{"to": "3 N", "distance_Å": 1.9, "stretching_constant_eV_per_Å2": 8.0}, {"to": "1 N", "distance_Å": 1.92, "stretching_constant_eV_per_Å2": 6.9}], "Ga's_neighbours_in_the_pure_crystal": [{"to": "4 N", "distance_Å": 1.95, "stretching_constant_eV_per_Å2": 7.9}], "principal_stiffnesses_against_moving_that_atom_alone_eV_per_Å2": {"Fe": [12.6, 20.8, 22.0], "Ga in the pure crystal": [17.7, 18.4, 18.4]}}}, "structure": {"host": {"cell_in_Å": {"r²SCAN": {"a": 3.189, "c": 5.193}, "HSE06": {"a": 3.184, "c": 5.18}, "PBEsol": {"a": 3.181, "c": 5.182}}, "sites_in_r²SCAN": [["Ga", "2b", 0.3333, 0.6667, 0.0], ["N", "2b", 0.3333, 0.6667, 0.3768]], "starting_structure": "a calculated one from the Materials Project"}, "the_guest's_place_in_r²SCAN_as_fractions_of_the_cell": [0.333, 0.666, 0.998], "nearby_atoms_in_r²SCAN_in_Å_from_the_guest_with_x_along_a_and_y_in_the_plane_of_a_and_b": [["Fe", 0.0, 0.0, 0.0], ["N", -1.56, -0.9, -0.65], ["N", 1.57, -0.93, -0.62], ["N", -0.02, 1.83, -0.62], ["N", 0.02, 0.01, 1.94], ["Ga", 1.59, -0.93, -2.6], ["Ga", -0.01, 1.84, -2.6], ["Ga", 3.19, 0.01, 0.02], ["Ga", 1.6, 2.76, 0.02], ["Ga", -3.19, 0.03, 0.01], ["Ga", -1.6, -0.92, 2.61], ["Ga", -1.58, -2.78, 0.01], ["Ga", 0.0, 1.86, 2.61], ["Ga", 1.61, -0.93, 2.61], ["Ga", -1.61, 2.78, 0.02], ["Ga", 1.6, -2.79, 0.02], ["Ga", -1.6, -0.92, -2.63], ["N", 0.0, 0.0, -3.23]]}, "notes": {"on all the methods": ["These values are for this defect alone, spread at random, with no clusters or precipitates. The higher concentrations may be far more than the crystal can dissolve.", "A charged defect comes with free carriers or with other defects that balance its charge, and their own scattering is left out, as is any heat that carriers conduct. For a shallow dopant, the free carriers can scatter more than the dopant does.", "The charge's pull on the ions is included only within the supercell. In 16 tests in r²SCAN, carrying it on to 11 Å by Coulomb's law typically raised the added resistivity by about 10% (from −4 to +21%), so it's probably a little low here, unless other charges screen that pull. The rates at the lowest frequencies typically rose by half, and at most nearly threefold, while some others fell. In 56 more tests it moved the lowest resonance by over 10% in about a tenth, and at most by a factor of two.", "Scattering by the defect's spin, or by its hopping between equivalent distortions, is left out.", "In r²SCAN the defect has less symmetry in the small supercell than in the large one. So where HSE06 and PBEsol split neighbours or stiffnesses that are alike in r²SCAN, that's probably their small supercell's doing.", "Spin–orbit coupling is left out.", "In r²SCAN, the added resistivity at 1e20 per cm³ changes by 1.5% without the finest mesh of wavevectors, by relaxation times, and by 15% if the second neighbours' own force constants come from the strain alone.", "In the small supercell, one k-point leaves a force of up to 0.20 eV/Å in r²SCAN on the structure that was relaxed with several. So the defect feels its periodic images strongly there, and the other methods' differences from r²SCAN are less sure.", "The pure crystal's own force constants and scattering rates were calculated once beforehand, in 599 core-hours, which the runs below leave out.", "VASP prints its BRMIX warning once in a charged cell's first, rough run, since that starts from neutral atoms' density. That one is harmless."], "on r²SCAN": ["Its highest filled level lies only 0.18 eV below the lowest empty one of that spin. The force constants are sensitive to that gap, and phonons may also scatter by exciting the electrons, which is left out."], "on PBEsol": ["Its highest filled level lies only 0.15 eV below the lowest empty one of that spin. The force constants are sensitive to that gap, and phonons may also scatter by exciting the electrons, which is left out."]}, "run_times": ["r²SCAN relaxation in VASP, 4 runs (72 to 192 atoms): 1,433 to 7,873 s each on 32 vCPUs (AMD EPYC).", "r²SCAN relaxation in VASP (72 atoms): 340 s on 16 vCPUs (AMD EPYC).", "r²SCAN force constants in VASP, 18 runs (72 atoms): 1,102 to 2,960 s each on 16 vCPUs (AMD EPYC, Intel Xeon).", "the change in the force constants, and the supercell's stability, 4 runs: 1 to 2 s each on 4 vCPUs (AMD EPYC, Intel Xeon).", "r²SCAN force constants in VASP, 4 runs (192 atoms): 6,743 to 8,363 s each on 32 vCPUs (AMD EPYC, Intel Xeon).", "the T-matrix, and the Boltzmann equation in phono3py, 3 runs: 191 to 272 s each on 16 vCPUs (AMD EPYC, Intel Xeon).", "the scattering's phase shifts, for any resonances, 3 runs: 88 to 106 s each on 16 vCPUs (AMD EPYC).", "HSE06 relaxation in VASP, 2 runs (72 atoms): 501 to 1,842 s each on 32 vCPUs (AMD EPYC, Intel Xeon).", "HSE06 single point, with the orbitals' phases, in VASP (72 atoms): 656 s on 32 vCPUs (Intel Xeon).", "HSE06 force constants in VASP, 5 runs (72 atoms): 2,270 to 3,886 s each on 32 vCPUs (AMD EPYC, Intel Xeon).", "PBEsol relaxation in VASP (72 atoms): 648 s on 16 vCPUs (Intel Xeon).", "PBEsol force constants in VASP (72 atoms): 3,813 s on 16 vCPUs (Intel Xeon)."]}